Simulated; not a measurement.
{"formula": "ScPd2In4", "space_group": "P4/mmm", "property": "plasma frequency and Fermi velocity", "method": {"name": "r²SCAN", "program": "The DFT code and BoltzTraP2 26.3.1", "known_error": "In our tests on 28 metals, its plasma frequencies missed the measured ones by 13% in the median and were mostly too high, most of all in the magnets Fe and FeSn, at 1.7 and 2.6 times the measured."}, "notes": ["BoltzTraP2 interpolated the bands from 356 irreducible k-points. The sums over the Fermi surface are at 300 K, without spin–orbit coupling. The plasma frequency is Drude's, unscreened. All electrons are taken to have one mean free path λ, which isn't calculated. Correlations that make electrons heavier are left out."], "values": {"plasma_frequency_eV": 4.48, "rms_fermi_velocity_1e5_m_per_s": 6.5, "resistivity_times_mean_free_path_1e-16_ohm_m2": 17.1, "lowest_plasma_frequency_eV": 3.98, "highest_plasma_frequency_eV": 4.71, "resistivity_times_mean_free_path_along_best_axis_1e-16_ohm_m2": 15.6, "resistivity_times_mean_free_path_along_worst_axis_1e-16_ohm_m2": 21.5}, "structure": {"cell": {"a": 4.548, "c": 6.911}, "sites": [["Sc", "1a", 0, 0, 0], ["Pd", "1b", 0, 0, 0.5], ["Pd", "1c", 0.5, 0.5, 0], ["In", "4i", 0, 0.5, 0.2746]], "relaxed_in": "r²SCAN", "starting_structure": "a calculated one from the Alexandria database"}, "ground_state": {"method": "r²SCAN", "program": "dft", "energy_above_hull_meV_per_atom": 19, "magnetic_order": "none"}, "notes_on_the_results": {"notes": ["The plasma frequency is 4.71 eV in the ab plane and 3.98 along c, with a root mean square of 4.48. On their own k-mesh, these sums have 0.37 states per eV and atom at the Fermi level.", "The resistivity times λ is 15.6 × 10⁻¹⁶ Ω m² in the ab plane and 21.5 along c, with a harmonic mean of 17.1."]}, "run_times": {"this_property": ["r²SCAN single point with band energies, 2 runs (7 atoms, 288 k-points): 18 s (bands at 60 k-points) and 28 s (bands at 144 k-points) on 4 vCPUs (AMD EPYC).", "r²SCAN single point with band energies, 3 runs (7 atoms, 288 k-points): from 10 s (bands at 356 k-points) to 18 s (bands at 320 k-points) on 16 vCPUs (AMD EPYC), summing to 40 s.", "BoltzTraP2, band interpolation and Boltzmann transport, 3 runs (7 atoms, 5 bands): from 5 s (60 irreducible k-points) to 7 s (356 irreducible k-points) on 4 vCPUs (Intel Xeon), summing to 19 s.", "Together these used 15 vCPU-minutes."]}}